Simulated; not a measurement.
{"formula": "Sc2TeO6", "space_group": "P4_2/mnm", "property": "point defect", "of": {"defect": "Te vacancy"}, "method": {"name": "HSE06 supercell at one k-point, with the atoms held where r²SCAN left them after a search in PBEsol, and corrected for its size", "program": "VASP 6.6.1, with our DFT code for the band gap and the permittivities, and pydefect 0.10.1 for the correction"}, "notes": ["Charges from +4 to −6 were calculated, in a supercell of 72 atoms whose images lie 9.5 Å apart. There, at one mean-value k-point, away from Γ, VASP relaxed 89 defect structures with PBEsol, and then, with r²SCAN, the best at each charge that the defect held. A relaxation stops, often at its first step in the second functional, once it is predicted to gain under 4 meV more in the first or 8 meV in the second, and that gain is counted. One that runs out of steps may have up to 50 meV left. The size correction (after Kumagai and Oba) uses a static permittivity of 14.7 to 15.6 by axis.", "Only the nearest neighbours are listed, so longer bonds may be left out.", "The remaining notes are on the crystal's structure and ground state.", "The gap in r²SCAN is typically 20 to 30% too narrow, by our tests."], "caution": "Some of these results are doubtful; see the notes after them.", "values": {"host_band_gap_eV": 4.35, "stable_charges": null, "transition_levels": [{"charges": "+3/+2", "above_valence_band_eV": 1.14, "below_conduction_band_eV": 3.21}, {"charges": "+2/+1", "above_valence_band_eV": 1.4, "below_conduction_band_eV": 2.95}, {"charges": "+1/-2", "above_valence_band_eV": null, "below_conduction_band_eV": null}, {"charges": "-2/-4", "above_valence_band_eV": null, "below_conduction_band_eV": null}, {"charges": "-4/-6", "above_valence_band_eV": null, "below_conduction_band_eV": null}]}, "structure": {"cell": {"a": 4.739, "c": 9.46}, "sites": [["Sc", "4e", 0, 0, 0.3351], ["Te", "2a", 0, 0, 0], ["O", "4f", 0.2889, 0.2889, 0], ["O", "8j", 0.3117, 0.3117, 0.3463]], "relaxed_in": "r²SCAN", "starting_structure": "a calculated one from the Alexandria database"}, "ground_state": {"method": "r²SCAN", "program": "our DFT code", "energy_above_hull_meV_per_atom": 11, "magnetic_order": "none"}, "notes_on_the_results": {"notes": ["VASP then ran HSE06 on twelve of the defect's structures and on the perfect cell, with the atoms held. Those are the states that were stable in r²SCAN or might become so, and the hybrid hasn't tested any other charge. The valence-band top is the perfect cell's highest level, moved by r²SCAN's step from its k-point to the true top, and the gap of 4.3 eV is HSE06's by our DFT code. These values leave out spin–orbit coupling, which hardly changes the ground state's gap.", "The study in r²SCAN has these doubts. The closed shell at a charge of 0 came out unstable beside a stable open one, from whose structure it wasn't started. So a lower form or spin of it may have been missed, and its energy and levels aren't settled. With the Fermi level at the conduction-band bottom, Sc on Te's site and a distant vacancy of Sc together cost 5.1 eV less, so there this vacancy may turn into such a pair. The hybrid ran only on its structures, so a level beside a charge of 0 isn't settled here either.", "A hybrid can put a charge's structures and spins in another order than r²SCAN does, and tends to favour bonds between anions. So any other one that r²SCAN had relaxed was to be repeated too, if by r²SCAN's differences of energy it would come within 0.2 eV of being stable in HSE06, or within 0.8 eV where it has more such bonds than r²SCAN's choice. That added one run, at a charge of +2. For the charge of +2, a state with one more such bond and no unpaired electron lies 0.31 eV below the first one that HSE06 ran, and takes its place. r²SCAN had put it about as low as its own choice.", "As the Fermi level rises through the gap, the defect's charge seems to go from +3 to +2, then +1, then −2, then −4, then −6. (+3/+2) lies 1.14 eV above the valence-band top and 3.21 eV below the conduction-band bottom. (+2/+1) lies 1.40 eV above the valence-band top and 2.95 eV below the conduction-band bottom. (+1/−2) isn't settled, and came out 1.78 eV above the valence-band top and 2.57 eV below the conduction-band bottom. It takes more than one electron at once (negative U), and there the charge 0 lies 0.38 eV higher and −1 lies 0.12 eV higher.", "At a charge of −6, its 6 nearest O (at first 1.93 Å away) move about 0.3 Å outwards. At a charge of −4, one Sc atom nearby moves 1.4 Å towards the site, and then has 6 O at 2.05 to 2.38 Å, and two O have formed a bond of 1.44 Å. At a charge of −2, one O atom nearby moves 2.5 Å, into the empty site, and then has 1 O at 1.47 Å, while one other O atom moves 1.4 Å towards the site, and 3 atoms have between them formed 2 O–O bonds of 1.43 to 1.47 Å. At a charge of +1, with one unpaired electron and 86% of the atoms' spin on two O, one O atom nearby moves 1.6 Å, and then has 1 O at 1.34 Å, while one other O atom moves 1.6 Å towards the site, and 5 atoms have between them formed 3 O–O bonds of 1.34 to 1.47 Å. At a charge of +2, one O atom nearby moves 1.7 Å, and then has 2 O at 1.40 to 1.50 Å, while one other O atom moves 1.5 Å, and 6 atoms have between them formed 4 O–O bonds of 1.40 to 1.50 Å. At a charge of +3, with one unpaired electron and 79% of the atoms' spin on four O, one O atom nearby moves 1.8 Å, and then has 2 O at 1.39 Å, while one other O atom moves 1.8 Å, and 6 atoms have between them formed 4 O–O bonds of 1.39 Å.", "At a charge of −3, HSE06 leaves a force of 2.0 eV/Å, net of any in the perfect cell, on an atom of a localised state that misses being stable by 0.14 eV, so that state might gain up to some tenths of an eV by relaxing.", "At a charge of −4 at least one starting structure didn't settle, or rearranged the whole cell, and is left out. At a charge of −4 or above, the vacancy's holes can bond the anions around it in many ways. So further starting structures brought those anions together, or moved one towards the empty site. The most promising new structures, if any, were also relaxed in r²SCAN, and count where it finds them clearly lower. A still lower one isn't ruled out. At a charge of −6 the correction for the cell's size is 7.0 eV. It takes the charge as a point, and hasn't been tested here at so high a charge, so what rests on that state is less sure than usual.", "HSE06 often makes so wide a gap too narrow, by a few tenths of an eV or, in the widest, by over 2 eV, so levels may lie further from one edge or both than is given, and one just inside the true gap may be missed.", "Separate calculations, on this crystal or similar ones, suggest that, at a charge of −4, −5 or −6, the vacancy may have a lower structure than this search found, in which an atom of another element has left its own site for the empty one. So the values that this is estimated to change most aren't given, and others may be off by some tenths of an eV. The other values and notes are for the structures that were found, which may persist behind a barrier that wasn't calculated.", "The remaining notes are on the crystal's structure and ground state.", "The crystal lies 11 meV per atom above another structure of this formula, one from the Materials Project in space group P321."], "on_the_method": {"known_error": "This sort of defect wasn't checked systematically, but donors' levels deeper than 0.1 eV were 0.3 eV from measured ones on average, and anion vacancies' 0.5 eV."}}, "run_times": {"this_property": ["Our DFT code, r²SCAN single point (18 atoms, 75 k-points): 12 s on 4 vCPUs (Intel Xeon).", "Our DFT code, HSE06 single point with band energies (18 atoms, 32 k-points, bands at 1 k-point): 21 s on 16 vCPUs (AMD EPYC).", "Our DFT code, r²SCAN single point with band energies (18 atoms, 108 k-points, bands at 4 k-points): 21 s on 4 vCPUs (Intel Xeon).", "Our DFT code, r²SCAN DFPT Γ-point phonons, permittivity and Born charges with their ground state (18 atoms, 75 k-points, further k-points of its own for the field's response): 21 s on 16 vCPUs (AMD EPYC).", "pydefect, finite-size charge corrections, 112 runs: 1 to 5 s each on 4 vCPUs, summing to 4.5 min.", "Its runs, timed or not, include those on the perfect crystal, and the semilocal search for the defect's structures."]}}